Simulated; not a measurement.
{"formula": "BiFeO4", "space_group": "I4_1md", "property": "relaxed structure and formation energy", "method": {"name": "r²SCAN", "program": "dft", "known_error": "On oxides and halides in our tests, it missed measured formation enthalpies by 0.07 eV per atom and volumes by 1% on average. Its competing phases and elements may have used any of our builds. Put on one zero, their energies agreed within 0.13 meV per atom in nine of ten, but about one magnetic run in fifty ended in another state."}, "notes": ["A learned potential took the relaxation's first steps, and DFT finished it. No distortion of lower symmetry was looked for, except any that an order of spins or orbitals brings, so the crystal may be unstable against one.", "The values with spin–orbit coupling rest on a further run, with no atom moved and the spins started along c. All the others leave it out. In our tests on four compounds of Pb, formation energies lay 0.12 eV per atom below measured enthalpies on average without the coupling, and 0.03 below with it.", "The hull is built from a list of measured and predicted phases of these elements, in the same method. Most of those were relaxed by a learned potential and then loosely by DFT, which in a few left the potential's cell as it was.", "In our tests the cohesive energies of 22 transition metals missed by 0.4 eV per atom on average, and a compound carries its elements' errors in proportion.", "Without spin–orbit coupling, which lowers free atoms of Tl, Pb, Bi and Po, the cohesive energy is too high.", "A label such as O1 counts that element's sites, in the structure's order.", "Without a U, r²SCAN can turn an insulating oxide or halide with moments into a metal.", "r²SCAN can give a metal moments that are too large, or that the real one lacks, and can choose the wrong order."], "caution": "Some of these results are doubtful; see the notes after them.", "structure": {"cell": {"a": 6.753, "c": 6.366}, "sites": [["Bi", "4a", 0, 0, 0], ["Fe", "4a", 0, 0, 0.4834], ["O", "8b", 0, 0.3015, 0.5032], ["O", "8b", 0, 0.311, 0.9841]], "relaxed_in": "r²SCAN", "before_relaxation": {"source": "a calculated one from the Open Quantum Materials Database", "space_group": "I4_1md", "cell": {"a": 6.72, "c": 6.422}, "sites": [["Bi", "4a", 0, 0, 0], ["Fe", "4a", 0, 0, 0.4847], ["O", "8b", 0, 0.3007, 0.5003], ["O", "8b", 0, 0.3125, 0.9824]]}}, "values": {"formation_energy_eV_per_atom": -1.183, "energy_above_hull_meV_per_atom": 78, "cohesive_energy_eV_per_atom": 4.23, "band_gap_eV": 0.0, "states_at_fermi_level_per_eV_per_atom": null, "unenhanced_sommerfeld_coefficient_mJ_per_K2_per_mol_of_atoms": null, "density_g_per_cm3": 7.52, "volume_Å3_per_atom": 12.09, "magnetic_order": "antiferromagnetic", "kind_of_order_is_decided_in_this_method": true, "net_moment_μB_per_formula_unit": 0.0, "formation_energy_with_spin_orbit_eV_per_atom": -1.104, "band_gap_with_spin_orbit_eV": 0.0, "states_at_fermi_level_with_spin_orbit_per_eV_per_atom": null, "dimensions_of_bonding": 3, "is_polar": true, "nearest_neighbours_Å": {"Fe–O": 1.99, "Bi–O": 2.1}, "neighbours": {"Bi": "6 O (4 at 2.10 and 2 at 2.12 Å) [BiO₆ octahedron, angles 74 to 103°]", "Fe": "6 O (2 at 1.99 and 4 at 2.04 Å) [FeO₆ octahedron, angles 77 to 99°]", "O1": "2 Fe at 1.99 and 2.04 Å and 1 Bi at 2.10 Å", "O2": "1 Fe at 2.04 Å and 2 Bi at 2.10 and 2.12 Å"}, "shortest_distances_of_other_pairs_Å": {"Bi–Fe": 3.08, "Bi–Bi": 3.73, "Fe–Fe": 3.73}, "lowest_mixture_of_other_formulas": [{"formula": "BiO2", "space_group": "C2/c", "share_of_atoms": 0.5, "formation_energy_eV_per_atom": -1.1, "structure_is_from": "the Materials Project"}, {"formula": "FeO2", "space_group": "P4_2/mnm", "share_of_atoms": 0.5, "formation_energy_eV_per_atom": -1.422, "structure_is_from": "our own calculations"}], "energy_above_that_mixture_meV_per_atom": 78}, "notes_on_the_results": {"notes": ["Through its 6 O, Bi shares edges with 2 Fe, and corners with 4 Bi (Bi–O–Bi 124°) and 4 Fe. Through its 6 O, Fe shares edges with 2 Bi, and corners with 4 Bi and 4 Fe (Fe–O–Fe 136°).", "The formation energy is relative to rhombohedral Bi, ferromagnetic bcc Fe and O₂ molecules.", "Another structure of this formula, one built by analogy with a form of FeSbO₄, in space group Cmmm, lies 4 meV per atom below the crystal, which counts as a tie, and has nearly the same volume.", "It has no gap, as the valence and conduction bands overlap, by at least 0.08 eV.", "With spin–orbit coupling it has no gap, as the valence and conduction bands overlap by at least 0.07 eV. Without it there is none, as they overlap by at least 0.08 eV. The two overlaps come from different k-points, so a change in them needn't all be the coupling's.", "No value is given for the states at the Fermi level or the Sommerfeld coefficient, since the states vary too steeply with energy there for an average to describe them."]}, "run_times": {"relaxation_and_ground_state": ["The learned potential PET-OMat, first guess at the structure, which DFT may not use (12 atoms): 9 s on 4 vCPUs (AMD EPYC).", "r²SCAN single point, 7 runs (spin-polarised): from 13 s (12 atoms, 4×4×4 k-mesh) to 85 s (24 atoms, 108 k-points, light settings) on 4 vCPUs, summing to 5.1 min.", "r²SCAN relaxation (12 atoms, 256 k-points, spin-polarised, 6 steps): 28 s on 4 vCPUs (AMD EPYC 9R45).", "r²SCAN single point, 2 runs (12 atoms, 192 k-points, light settings): 9 s and 21 s (spin-polarised) on 4 vCPUs (Intel Xeon).", "r²SCAN single point, 2 runs (spin-polarised): 12 s (24 atoms, 96 k-points, light settings) and 27 s (12 atoms, 9×9×9 k-mesh) on 16 vCPUs (Intel Xeon).", "r²SCAN relaxation (12 atoms, 256 k-points, spin-polarised, 5 steps): 31 s on 16 vCPUs (Intel Xeon).", "r²SCAN single point with band energies, 4 runs (12 atoms, 9×9×9 k-mesh, spin-polarised): from 18 s (bands at 7 k-points) to 97 s (bands at 792 k-points) on 16 vCPUs (Intel Xeon), summing to 3.3 min.", "r²SCAN single point with density of states (12 atoms, 5×5×5 k-mesh, 10×10×10 k-mesh for the density of states, spin-polarised): 27 s on 16 vCPUs (Intel Xeon).", "r²SCAN+SOC single point with density of states (12 atoms, 5×5×5 k-mesh, 10×10×10 k-mesh for the density of states): 30 s on 16 vCPUs (Intel Xeon).", "r²SCAN+SOC single point with band energies (12 atoms, 5×5×5 k-mesh, bands at 18 k-points): 12 s on 16 vCPUs (Intel Xeon).", "Together these used 1.9 vCPU-hours."]}}